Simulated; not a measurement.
{"formula": "Ca3Ag4Ge4", "space_group": "Immm", "property": "orbital make-up of the electronic states", "method": {"name": "r²SCAN, with Löwdin's projections of the states", "program": "our DFT code", "known_error": "In our tests on 61 crystals, our DFT code and VASP agreed within 0.05 eV on a centre and 1 point on a share nine times in ten, but another choice of orbitals often changes a share by 10 to 60% of itself, and typically moves a centre by 0.1 eV, or by 0.3 for an early metal's d and 0.7 for a metal's p."}, "notes": ["Our DFT code projects the states on free atoms' orbitals, made orthogonal by Löwdin's method, and our own script averages over energy, so counts and shares are approximate.", "A shell's centre is the mean energy of the middle 80% of its filled states, over all its element's atoms, and its marks are the means around their 10% and 90% points. Its count includes its share of the bonds, so a formally empty shell has one too.", "Energies are from the Fermi level, and states are counted down to −12 eV, or −17 for Ge 4s and Ge 4p. A shell may have gaps between its marks, so its centre is a mean and needn't be a level. Weight in a distant band can pull a mark far out, and the centre too.", "Densities of states are of both spins, and are converged to about 5%, except beside narrow peaks and in dips. Those at the Fermi level are averaged over about 0.1 eV, so beside a steep edge they take in its tail.", "The rest of the states lies in shells that aren't named, such as most elements' outer s, or in no orbital, as between the atoms. Most metals' empty p shells aren't projected on, so their neighbours' counts and shares take in part of that weight.", "The empty d shell of Ca is projected on for the shares, and not for the counts.", "The d shell of Ca is wide enough to take in part of the neighbours' states, so its weight at the Fermi level can be too high."], "structure": {"cell": {"a": 4.391, "b": 7.219, "c": 14.538}, "sites": [["Ca", "2a", 0, 0, 0], ["Ca", "4j", 0.5, 0, 0.3742], ["Ag", "8l", 0, 0.3047, 0.33], ["Ge", "4h", 0, 0.1744, 0.5], ["Ge", "4i", 0, 0, 0.2202]], "relaxed_in": "r²SCAN", "starting_structure": "a calculated one from the Alexandria database"}, "values": {"filled_shells": {"Ag 4d": {"electrons_per_atom": 9.8, "centre_eV": -5.0, "lower_mark_eV": -5.7, "upper_mark_eV": -3.9}, "Ge 4s": {"electrons_per_atom": 1.6, "centre_eV": -8.35, "lower_mark_eV": -9.9, "upper_mark_eV": -3.0}, "Ge 4p": {"electrons_per_atom": 3.6, "centre_eV": -2.25, "lower_mark_eV": -5.6, "upper_mark_eV": -0.4}}, "states_at_the_fermi_level_per_eV_per_atom": 0.44, "mean_states_per_eV_per_atom_in_ranges_from_the_fermi_level": {"−1.5 to 0 eV": 0.52, "−0.3 to 0 eV": 0.46, "0 to 0.3 eV": 0.41, "0 to 1.5 eV": 0.24}, "shares_at_the_fermi_level_percent": {"Ge 4p": 59, "Ca 3d": 22, "Ag 4d": 9, "Ge 4s": 2, "the rest": 7}, "states_at_the_fermi_level_per_eV_per_atom_of_its_element": {"Ca 3d": 0.36, "Ag 4d": 0.11, "Ge 4s": 0.024, "Ge 4p": 0.72}}, "ground_state": {"method": "r²SCAN", "program": "our DFT code", "energy_above_hull_meV_per_atom": 37, "magnetic_order": "none"}, "notes_on_the_results": {"notes": ["Within 1.5 eV of the Fermi level the density of states, per eV and atom and averaged over about 0.1 eV, is highest (0.62) at −0.70 eV. Within 1.5 eV of the Fermi level it is lowest (0.16) at +1.35 eV."]}, "run_times": {"this_property": ["Our DFT code, r²SCAN single point with density of states, 2 runs (11 atoms, 9×9×9 k-mesh, 16×16×16 k-mesh for the density of states): 67 to 77 s each on 16 vCPUs (AMD EPYC).", "Of these, the runs added for the analysis of the shells (methods run: r²SCAN) used 21 vCPU-minutes.", "Of these, the runs added for the analysis of the Fermi level (methods run: r²SCAN) used 18 vCPU-minutes.", "A calculation may also rest on runs that weren't added for it."]}}